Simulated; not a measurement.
{"material": "amorphous Fe₅₇B₂₂Ni₁₄Si₇", "nominal_atomic_percent": {"B": 22.0, "Fe": 57.0, "Ni": 14.0, "Si": 7.0}, "how_its_cells_were_made": "The learned potential PET-OMat-S 1.0 cooled 4 melts of about 100 atoms (starting temperature 2600 to 2700 K) at 70 to 73 K/ps, with its pressure corrected to DFT's, to 45% of their starting temperature, and then to 300 K in a few ps. VASP, in r²SCAN at one k-point, with collinear spin from a ferromagnetic start, then relaxed each glass's atoms and volume at 0 K. So fast a quench leaves more disorder than a real glass has, and the composition may really crystallise or unmix.", "cell": "Number 1 of 4. One cell's values scatter about the glass's.", "atoms_in_the_cell": {"B": 22, "Fe": 57, "Ni": 14, "Si": 7}, "structure": {"method": "A learned potential's quench, relaxed in r²SCAN by VASP.", "cubic_cell_side_angstrom": 10.065, "positions_angstrom": {"B": [[6.69, 3.08, 7.25], [6.96, 0.21, 2.28], [5.39, 2.02, 0.39], [8.35, 7.64, 2.69], [4.55, 0.94, 4.25], [1.54, 9.84, 5.73], [6.89, 9.53, 7.5], [9.66, 1.03, 0.74], [4.37, 8.55, 1.82], [8.33, 6.84, 8.59], [4.75, 6.97, 8.25], [5.05, 3.86, 3.09], [9.57, 9.01, 3.16], [2.01, 6.54, 3.06], [8.93, 8.32, 9.48], [7.78, 9.19, 3.47], [3.56, 3.82, 8.15], [6.45, 4.79, 3.88], [1.85, 1.21, 8.97], [3.86, 1.43, 1.21], [9.05, 3.44, 3.44], [2.09, 6.16, 9.76]], "Fe": [[9.22, 7.33, 4.73], [1.13, 8.12, 6.78], [5.51, 9.31, 3.52], [5.43, 10.02, 0.75], [3.16, 5.69, 1.45], [7.46, 1.67, 0.82], [3.5, 6.78, 6.57], [7.29, 5.92, 5.58], [6.65, 7.08, 3.72], [1.75, 1.61, 1.04], [9.0, 1.1, 2.75], [7.49, 4.32, 0.57], [5.27, 2.92, 4.94], [9.55, 3.25, 1.34], [8.41, 0.33, 9.01], [3.41, 9.23, 5.11], [3.29, 2.34, 3.2], [8.3, 5.47, 2.94], [7.14, 3.27, 2.73], [3.1, 9.78, 0.03], [7.02, 1.1, 4.34], [5.64, 5.6, 1.96], [3.83, 7.37, 3.44], [3.29, 10.05, 2.65], [6.51, 8.0, 1.65], [3.06, 4.7, 3.7], [8.38, 6.64, 0.69], [0.55, 5.1, 3.27], [8.56, 9.29, 1.19], [5.45, 1.67, 2.51], [6.09, 1.15, 8.56], [0.18, 7.28, 2.19], [9.57, 3.34, 7.02], [0.38, 7.08, 9.07], [1.97, 3.82, 9.64], [0.31, 0.75, 7.15], [3.38, 4.19, 6.1], [3.91, 5.42, 9.25], [1.61, 6.16, 5.24], [1.76, 5.38, 7.68], [7.77, 1.19, 6.68], [7.56, 3.54, 5.29], [6.91, 8.5, 9.33], [1.42, 8.29, 4.08], [5.37, 4.94, 7.07], [9.61, 4.66, 9.1], [6.64, 7.29, 7.38], [8.85, 8.61, 7.37], [4.83, 9.1, 8.18], [0.69, 9.51, 9.33], [2.88, 1.55, 5.41], [5.64, 3.6, 9.11], [2.33, 7.81, 1.27], [5.35, 0.32, 6.11], [9.47, 9.72, 5.15], [1.24, 0.54, 3.84], [2.75, 0.08, 7.47]], "Ni": [[7.99, 2.75, 8.77], [2.73, 7.74, 8.69], [4.93, 5.59, 4.78], [9.51, 6.19, 7.01], [0.15, 2.14, 9.24], [4.25, 3.52, 1.22], [0.66, 5.48, 0.88], [4.64, 7.56, 0.17], [7.56, 4.95, 7.91], [3.68, 2.0, 9.27], [7.24, 8.86, 5.5], [0.86, 9.62, 1.74], [0.85, 2.7, 3.47], [1.93, 2.66, 7.52]], "Si": [[5.26, 7.81, 5.47], [1.34, 3.59, 5.46], [9.39, 4.94, 5.18], [1.9, 3.78, 1.84], [4.45, 2.24, 7.13], [9.38, 2.0, 5.06], [6.28, 6.08, 9.54]]}}, "density": {"method": "The volume that VASP's r²SCAN gave after the learned potential's quench.", "known_error": "Against 31 measured amorphous metals it was 3% high on average, and its root-mean-square error in a change was 9%.", "g_per_cm3": 7.23}}